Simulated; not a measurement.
{"material": "amorphous Ge₁₇Si₁₄Sb₅Te₆₄", "family": "selector and phase-change alloys", "design": {"base": "Te", "second": "Sb", "second_percent": 5, "third": "Ge", "third_percent": 17, "fourth": "Si", "fourth_percent": 14}, "nominal_atomic_percent": {"Ge": 17.0, "Sb": 5.0, "Si": 14.0, "Te": 64.0}, "method": "One cell of this glass, which learned potentials quenched from the melt and DFT then relaxed. One cell's values scatter about the glass's. The melts were cooled under a load, which was chosen to bring six trial glasses near their measured densities. So fast a quench leaves more disorder than a real glass has, and the composition may really crystallise or unmix. VASP then calculated the cells in r²SCAN+rVV10 at one k-point, without spin. A cell counts as relaxed if no force is over 0.15 eV/Å. A learned potential proposes how the ions follow a strain or a field, and directions in which it slides are pinned. That can leave one cell's modulus a fifth too high. The moduli are Voigt's averages, an upper bound. Neighbours are counted within 0.4 Å of the sum of their covalent radii but not across four-membered rings, and their means are over the atoms. The mean bond length averages each kind of bond's median. The formation energy is from the elements' crystals and molecules, whose runs had their own cutoff and k-meshes, with no correction. The electrons' responses are plain r²SCAN's. The spectrum is of independent electrons on a finer mesh, with the empty bands raised by HSE06's shift. Tauc's line is fitted where α is 100,000 to 400,000 per cm. The index is at 1550 nm, from that spectrum alone. The index leaves out the defects' absorption, below the Tauc gap or under 0.25 eV in r²SCAN. A nearly gapless cell's index can be a fifth from the others'.", "check_against_measurements": {"summary": "Against measurements on chalcogenide films and glasses, this method's mean error, and its root-mean-square error in a change, were: density 3% low and 4% (32 cases, and 1 with no value); Young's modulus 14% low and 20% (32 cases); index 7% high and 11% (18 cases); dielectric constant κ 4% high and 24% (8 cases, and 2 with no value); Tauc gap 22% low and 29% (27 cases). Over amorphous materials of all sorts, they were 1% high and 2% for 50 bond lengths, and 1% high and 13% for 53 coordination numbers. Between like materials the Tauc gap did no better than predicting no change. There were too few cases to judge dielectric constant κ. No formation energy or thermal conductivity was compared.", "properties": {"density": {"bar": "met", "least_change_taken_as_resolved": "10%"}, "Young's modulus": {"bar": "missed, with an error in a change of 20%, against a bar of 13% and 44% for predicting no change", "least_change_taken_as_resolved": "22%"}, "refractive index": {"bar": "missed, with an error in a change of 11%, against a bar of 3.5% and 22% for predicting no change", "least_change_taken_as_resolved": "13%"}, "mean bond length": {"bar": "missed, with an error in a change of 2.7% among films, against a bar of 2% and 22% for predicting no change", "least_change_taken_as_resolved": "4%"}, "mean coordination number": {"bar": "missed, with an error in a change of 13% (15% among films), against a bar of 10% and 69% for predicting no change", "least_change_taken_as_resolved": "17%"}}, "failed": {"Tauc gap, between like materials": "an error in a change of 29%, against a bar of 9% and 24% for predicting no change"}}, "atoms_in_the_cell": {"Ge": 17, "Sb": 6, "Si": 14, "Te": 65}, "density_g_per_cm3": 4.945, "youngs_modulus_gpa": 18.026, "mean_coordination": 2.706, "mean_bond_length_angstrom": 2.634, "formation_energy_ev_per_atom": 0.022, "static_dielectric_constant": 17.332, "refractive_index": 3.501, "tauc_gap_ev": 0.892, "bulk_modulus_gpa": 13.708, "shear_modulus_gpa": 7.037, "electronic_dielectric_constant": 10.618, "hse06_gap_between_levels_at_gamma_ev": 1.047, "failures": [], "structure_from_the_learned_potential": {"cubic_cell_side_angstrom": 15.253, "positions_angstrom": {"Ge": [[7.265, 5.11, 9.842], [12.396, 3.528, 14.8], [13.849, 11.77, 11.855], [2.263, 7.913, 6.653], [12.072, 6.114, 11.293], [1.935, 6.078, 12.271], [6.815, 3.419, 3.037], [2.111, 6.776, 3.019], [3.694, 4.658, 13.423], [6.944, 11.396, 10.424], [6.141, 1.573, 12.765], [0.728, 12.238, 8.577], [5.095, 1.139, 15.034], [7.578, 1.089, 3.691], [14.703, 9.045, 1.977], [8.806, 1.678, 0.25], [2.102, 2.981, 1.818]], "Sb": [[13.349, 1.942, 3.419], [10.523, 7.759, 2.532], [2.823, 10.572, 3.96], [5.079, 8.28, 13.403], [14.507, 4.892, 7.951], [7.858, 10.149, 0.877]], "Si": [[10.634, 14.691, 5.522], [8.67, 11.475, 6.881], [2.977, 13.627, 6.085], [14.508, 3.569, 11.659], [13.098, 11.103, 0.187], [8.827, 8.787, 8.358], [10.057, 10.826, 13.13], [12.945, 14.05, 8.697], [1.265, 14.544, 9.148], [11.8, 6.851, 6.77], [4.118, 13.795, 12.023], [1.31, 0.39, 3.602], [6.31, 4.204, 6.689], [4.689, 13.869, 4.491]], "Te": [[7.679, 7.87, 2.541], [4.868, 6.113, 15.229], [5.654, 6.232, 7.969], [13.654, 11.319, 2.647], [1.449, 2.933, 10.687], [10.858, 5.205, 13.582], [12.701, 13.989, 11.224], [9.736, 1.759, 4.961], [1.666, 14.532, 11.648], [13.923, 1.922, 13.436], [14.603, 0.656, 8.265], [4.181, 13.927, 14.518], [12.721, 14.486, 4.167], [7.937, 4.941, 4.848], [5.518, 11.785, 3.419], [14.872, 12.346, 14.192], [6.913, 12.782, 8.155], [14.774, 7.266, 3.974], [10.713, 4.999, 2.661], [4.378, 4.433, 3.245], [13.32, 8.597, 15.071], [15.126, 0.665, 1.53], [7.549, 3.915, 0.601], [8.75, 1.403, 12.938], [1.118, 5.298, 0.876], [13.429, 4.927, 1.65], [0.367, 9.46, 5.548], [6.532, 15.071, 5.716], [4.379, 2.951, 5.584], [0.618, 2.468, 4.844], [11.407, 8.702, 5.123], [3.703, 0.267, 2.803], [2.764, 8.509, 9.106], [10.65, 14.829, 8.067], [7.637, 9.277, 6.209], [3.32, 0.095, 7.888], [7.391, 2.783, 8.442], [2.063, 5.62, 9.723], [2.781, 2.404, 14.371], [7.843, 14.868, 1.575], [9.526, 12.532, 4.743], [13.644, 11.968, 7.452], [13.699, 7.56, 8.306], [1.666, 5.492, 6.14], [9.835, 6.46, 8.394], [2.041, 9.208, 1.471], [8.949, 8.714, 13.988], [8.581, 12.602, 12.091], [10.843, 12.211, 15.113], [7.28, 8.801, 10.342], [12.54, 3.718, 10.074], [4.226, 8.363, 4.975], [11.329, 1.489, 0.846], [5.134, 10.252, 0.121], [0.785, 13.563, 4.886], [5.809, 15.154, 10.785], [5.222, 3.77, 11.467], [2.281, 8.515, 13.013], [10.422, 10.731, 8.543], [2.864, 11.388, 7.276], [12.044, 9.822, 11.895], [0.564, 10.587, 10.554], [4.431, 11.404, 11.203], [12.461, 4.576, 5.925], [14.584, 5.831, 12.843]]}}, "structure_relaxed_by_dft": {"cubic_cell_side_angstrom": 15.294, "positions_angstrom": {"Ge": [[7.283, 5.06, 9.903], [12.424, 3.664, 14.846], [13.872, 11.739, 11.797], [2.247, 7.879, 6.61], [12.091, 6.236, 11.039], [1.958, 6.187, 12.256], [6.852, 3.42, 2.97], [1.984, 6.759, 3.015], [3.693, 4.682, 13.372], [6.914, 11.407, 10.45], [6.18, 1.582, 12.745], [0.73, 12.233, 8.573], [5.168, 1.158, 15.049], [7.596, 1.093, 3.665], [14.643, 9.067, 1.967], [8.874, 1.672, 0.203], [2.168, 2.969, 1.785]], "Sb": [[13.393, 1.935, 3.46], [10.587, 7.866, 2.645], [2.801, 10.547, 3.967], [5.167, 8.366, 13.508], [14.596, 4.777, 8.039], [7.861, 10.241, 0.991]], "Si": [[10.609, 14.77, 5.593], [8.678, 11.49, 6.96], [2.972, 13.659, 6.112], [14.529, 3.672, 11.711], [13.108, 11.155, 0.123], [8.887, 8.789, 8.509], [10.026, 10.853, 13.147], [12.935, 14.1, 8.738], [1.245, 14.561, 9.157], [11.88, 6.854, 6.901], [4.146, 13.868, 11.966], [1.302, 0.306, 3.586], [6.345, 4.255, 6.66], [4.682, 13.877, 4.51]], "Te": [[7.742, 7.897, 2.576], [4.919, 6.095, 15.197], [5.778, 6.276, 7.992], [13.648, 11.386, 2.585], [1.42, 3.032, 10.703], [10.979, 5.366, 13.576], [12.741, 14.012, 11.259], [9.699, 1.79, 5.05], [1.709, 14.607, 11.66], [14.045, 2.076, 13.571], [14.614, 0.633, 8.268], [4.325, 13.981, 14.445], [12.741, 14.572, 4.335], [7.905, 4.998, 4.783], [5.554, 11.723, 3.602], [14.918, 12.314, 14.138], [6.839, 12.76, 8.151], [14.681, 7.262, 3.944], [10.813, 5.122, 2.784], [4.395, 4.404, 3.144], [13.238, 8.625, 15.093], [15.058, 0.494, 1.6], [7.679, 3.928, 0.569], [8.808, 1.403, 12.933], [1.137, 5.258, 0.829], [13.522, 4.993, 1.668], [0.306, 9.397, 5.561], [6.547, 15.105, 5.671], [4.421, 2.995, 5.563], [0.634, 2.405, 4.824], [11.495, 8.74, 5.289], [3.699, 0.182, 2.778], [2.863, 8.542, 9.031], [10.629, 14.896, 8.137], [7.69, 9.249, 6.347], [3.267, 0.13, 7.884], [7.455, 2.813, 8.384], [2.154, 5.701, 9.704], [2.814, 2.428, 14.402], [7.966, 14.906, 1.565], [9.593, 12.558, 4.842], [13.622, 12.006, 7.526], [13.796, 7.47, 8.477], [1.599, 5.461, 6.136], [9.944, 6.445, 8.577], [1.954, 9.177, 1.497], [8.892, 8.793, 14.109], [8.563, 12.639, 12.101], [10.872, 12.31, 15.042], [7.27, 8.797, 10.447], [12.522, 3.704, 10.135], [4.224, 8.337, 4.965], [11.38, 1.586, 0.838], [5.118, 10.207, 0.329], [0.794, 13.527, 4.89], [5.887, 15.196, 10.75], [5.16, 3.7, 11.378], [2.374, 8.623, 13.026], [10.377, 10.814, 8.722], [2.919, 11.425, 7.314], [12.025, 9.788, 11.96], [0.53, 10.491, 10.494], [4.396, 11.448, 11.202], [12.52, 4.58, 6.031], [14.644, 5.981, 12.781]]}}, "run_times": ["melt and quench on a learned NEP in LAMMPS, and an anneal on PET-MAD-S 1.6, 6 runs (98 to 102 atoms): 632 to 707 s each on 4 vCPUs (Intel Xeon).", "r²SCAN+rVV10 relaxation in VASP, 6 runs (98 to 102 atoms): 460 to 1,828 s each on 16 vCPUs (AMD EPYC, Intel Xeon).", "r²SCAN response to a field in VASP, with no result: 81 s on 16 vCPUs (Intel Xeon).", "r²SCAN+rVV10 elastic constants in VASP, 6 runs (98 to 102 atoms): 1,079 to 1,753 s each on 16 vCPUs (AMD EPYC, Intel Xeon).", "HSE06 levels in VASP, 4 runs (98 to 102 atoms): 201 to 424 s each on 16 vCPUs (AMD EPYC, Intel Xeon).", "r²SCAN optical spectrum in VASP, 4 runs (98 to 102 atoms): 471 to 781 s each on 16 vCPUs (AMD EPYC, Intel Xeon).", "r²SCAN response to a field in VASP, 3 runs (98 to 102 atoms): 2,930 to 3,019 s each on 16 vCPUs (AMD EPYC).", "r²SCAN+rVV10 force constants in VASP, 3 runs (98 to 102 atoms): 576 to 767 s each on 16 vCPUs (AMD EPYC)."]}